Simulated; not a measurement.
{"formula": "CaNiIn4", "space_group": "Cmcm", "property": "relaxed structure and formation energy", "method": {"name": "r²SCAN", "program": "dft", "known_error": "On alloys and other crystals with few anions or none in our tests, it missed measured formation enthalpies by 0.05 eV per atom and volumes by 1.5% on average. Its competing phases and elements may have used one too. Put on one zero, their energies agreed within 0.13 meV per atom in nine of ten, but about one magnetic run in fifty ended in another state."}, "notes": ["A learned potential took the relaxation's first steps, and DFT finished it. No distortion of lower symmetry was looked for, except any that an order of spins or orbitals brings, so the crystal may be unstable against one.", "The hull is built from a list of measured and predicted phases of these elements, in the same method. Most of those were relaxed by a learned potential and then loosely by DFT, which in a few left the potential's cell as it was.", "In our tests the cohesive energies of 22 transition metals missed by 0.4 eV per atom on average, and a compound carries its elements' errors in proportion.", "The states at the Fermi level are averaged over about 0.1 eV.", "A label such as In1 counts that element's sites, in the structure's order.", "The formation energy is relative to fcc Ca, ferromagnetic fcc Ni and tetragonal In.", "Our list of phases has no other structure of this formula, so none was compared."], "values": {"formation_energy_eV_per_atom": -0.381, "energy_above_hull_meV_per_atom": 14, "cohesive_energy_eV_per_atom": 3.1, "band_gap_eV": 0.0, "states_at_fermi_level_per_eV_per_atom": 0.33, "unenhanced_sommerfeld_coefficient_mJ_per_K2_per_mol_of_atoms": 0.79, "density_g_per_cm3": 6.9, "volume_Å3_per_atom": 22.37, "magnetic_order": "none", "dimensions_of_bonding": 3, "is_polar": false, "nearest_neighbours_Å": {"Ni–In": 2.56, "In–In": 2.95, "Ca–In": 3.28}, "neighbours": {"Ca": "13 In at 3.28 to 3.76 Å and 2 Ni at 3.32 Å", "Ni": "7 In (1 at 2.56, 2 at 2.61 and 4 at 2.73 Å) and 2 Ca at 3.32 Å", "In1": "8 In (4 at 3.11, 2 at 3.15 and 2 at 3.66 Å) and 4 Ca at 3.54 Å [distorted cuboctahedron]", "In2": "1 Ni at 2.56 Å, 8 In (4 at 3.11 and 4 at 3.27 Å) and 3 Ca (1 at 3.29 and 2 at 3.76 Å) [distorted cuboctahedron]", "In3": "3 Ni (1 at 2.61 and 2 at 2.73 Å), 6 In at 2.95 to 3.27 Å and 3 Ca (2 at 3.28 and 1 at 3.46 Å)"}, "lowest_mixture_of_other_formulas": [{"formula": "CaIn2", "space_group": "P6_3/mmc", "share_of_atoms": 0.5, "formation_energy_eV_per_atom": -0.594, "structure_is_from": "the Materials Project"}, {"formula": "Ni3In7", "space_group": "Im-3m", "share_of_atoms": 0.333, "formation_energy_eV_per_atom": -0.183, "structure_is_from": "the Materials Project"}, {"formula": "Ni2In3", "space_group": "P-3m1", "share_of_atoms": 0.167, "formation_energy_eV_per_atom": -0.223, "structure_is_from": "the Materials Project"}], "energy_above_that_mixture_meV_per_atom": 14}, "measured": ["Measured at an unlisted temperature: a = 4.401 Å, b = 16.549 Å and c = 7.294 Å (Kristallografiya 38, 271, 1993; COD 1528112). The relaxed volume is 1.1% larger. In the measured cell, the relaxed fractional coordinates put every atom within 0.11 Å of its measured place.", "Measured: volume 22.13 Å³/atom (diffraction)."], "structure": {"cell": {"a": 4.402, "b": 16.668, "c": 7.317}, "sites": [["Ca", "4c", 0, 0.3755, 0.25], ["Ni", "4c", 0, 0.7264, 0.25], ["In", "4a", 0, 0, 0], ["In", "4c", 0, 0.5728, 0.25], ["In", "8f", 0, 0.188, 0.0484]], "relaxed_in": "r²SCAN", "before_relaxation": {"source": "a measured one from the Crystallography Open Database", "space_group": "Cmcm", "cell": {"a": 4.401, "b": 16.549, "c": 7.294}, "sites": [["Ca", "4c", 0, 0.382, 0.25], ["Ni", "4c", 0, 0.724, 0.25], ["In", "4a", 0, 0, 0], ["In", "4c", 0, 0.573, 0.25], ["In", "8f", 0, 0.1846, 0.047]]}}, "notes_on_the_results": {"notes": ["The relaxed crystal is itself among the listed phases, one from the Materials Project, and the Materials Project or the COD lists a sample in its space group.", "No lower state came from starting with parallel or opposed spins."]}, "run_times": {"relaxation_and_ground_state": ["r²SCAN single point, 7 runs (12 atoms): from 15 s (144 k-points, light settings) to 45 s (144 k-points, spin-polarised, light settings) on 4 vCPUs (AMD EPYC), summing to 2.9 min.", "r²SCAN single point, 5 runs: from 12 s (12 atoms, 360 k-points) to 29 s (24 atoms, 96 k-points, spin-polarised, light settings) on 16 vCPUs (AMD EPYC), summing to 97 s.", "r²SCAN relaxation, 2 runs (12 atoms): 9 s (160 k-points, 5 steps) and 19 s (360 k-points, 4 steps) on 16 vCPUs (AMD EPYC).", "r²SCAN single point with band energies (12 atoms, 162 k-points, bands at 166 k-points): 13 s on 16 vCPUs (AMD EPYC).", "Together these used 48 vCPU-minutes."]}}